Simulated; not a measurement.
{"property": "core-level binding energies and their shifts (XPS)", "surface": "bare Rh(111)", "species": "NF3 (nitrogen trifluoride), after a reaction on the surface. It is split into N (bonded to the surface's Rh) and 3 × F (bonded to the surface's Rh). Within the adsorbate 3 F–N bonds opened.", "structure_from": "r²SCAN+rVV10 in our DFT code relaxed it, after a search with a learned potential. That search was for the whole adsorbate and met this product on the way, so other products may lie lower, and the barrier to it wasn't calculated. In that functional it lies at -7.02 eV from the clean slab and the free adsorbate.", "series": ["Core levels of the products of the adsorption of fluorinating gases on bare Rh(111), changing the gas", "Core levels of the products of the adsorption of the compounds MF3 on bare Rh(111), changing the central atom M", "Core levels of the products of the adsorption of NF3 on the close-packed faces of bare metals, changing the metal"], "slab": "The slab was cut from the bulk crystal, with 4 atomic layers. The lowest 2 are held at the bulk's places. Here its cell has 64 Rh, N and 3 F in all, on 0.99 nm², which makes 1.01 of the added species per nm².", "definition": "A binding energy is the energy that takes one electron out of that atom's core shell, with the other electrons relaxed and the nuclei held, as in the main line of an X-ray photoelectron spectrum (XPS). It counts from the Fermi level. For a shift from a gas, the clean face's work function is added. A shift is this line less the other, so that a positive one is a higher binding energy. Its initial-state part is the change in the depth of the shell's Kohn–Sham level without a hole, and its final-state part is the rest, which is negative where the hole is better screened. Satellites, multiplets and vibrations are left out.", "method": "Plane-wave PAW DFT in VASP 6.6.1, in r²SCAN, RPBE and PBEsol, all on that one structure, with a cutoff of 450 eV, real-space projectors, Gaussian smearing of 0.15 eV, a Γ-centred 3×3 mesh, and the Coulomb kernel cut off across the vacuum. The PAW files are Rh, N_GW and F. Each energy is the difference of two self-consistent total energies, with and without the hole (ΔSCF). The hole is spherical and has no spin, and the rest of the core is frozen. The runs have no spin. The electron goes to the Fermi level. Our own classical correction, for a charge and its mirror image with the calculated dipole, takes out the repulsion of the hole's periodic images. Charges are Bader's, from critic2, and count the hole's own. They're only a rough guide to a shift, since a hole makes its atom's basin swell, and the border between two atoms of one element moves easily. So a species' gain of Bader electrons overstates what the hole draws from the slab, most of all where its atom is bonded to the surface. A bond here is a distance within about 0.4 Å of the sum of two covalent radii.", "scale": "The calculation gives only differences, so each functional is made to match one measured line of each element, which no shift depends on: F 1s at 694.31 eV in HF gas (as given by Beach, 1985); N 1s at 405.52 eV in NH3 gas (as given by Jana and Herbert, 2023); Rh 3d5/2 at 307.2 eV from the Fermi level in rhodium (as given by the X-Ray Data Booklet).", "known_errors": "Our lab check was on faces of metals, clean and with atoms or small molecules. r²SCAN missed 19 measured shifts of the substrate's own top atoms by 0.07 eV on average, or 20% of their mean size (RPBE by 0.06 eV and PBEsol by 0.06 eV), and by 0.1 at most, and had the right sign in 15 of the 15 of 0.2 eV or more. It missed 34 binding energies by 0.20 eV on average, or 0.05% (RPBE by 0.26 eV and PBEsol by 0.27 eV), and by 0.7 at most. In a change of those from one species or surface to another it missed by 0.29 eV, or 23% of the changes' mean size. That met our own marks. It had no case like this one, with such a species on this sort of substrate, so these values' errors may be larger. On the molecules by which we chose the PAW files, r²SCAN's shifts differed on average from those of all-electron PySCF, whose whole core relaxes, by 0.03 eV for F (3%; 8 molecules; 0.01 eV in the final-state part alone) and 0.04 eV for N (1%; 8 molecules; 0.02 eV in the final-state part alone). No all-electron calculation has tested the frozen core of Rh. In tests on Al, Cu or Ru, a line moved by 0.02 eV on average and 0.07 at most with the holes twice as far apart, at the same coverage (6 holes, in PBEsol); by 0.01 eV on average and 0.02 at most with a finer k-mesh (6 holes, in PBEsol); by 0.04 eV on average and 0.14 at most with a cutoff of 600 eV and exact projectors (6 holes, in r²SCAN). At the top of a tall species the holes' distance moved one by 0.11 eV. No thicker slab of a metal was tested. No shift of a surface species from a free molecule was checked against measurements, and such a one also has the error of the face's vacuum level. The lines are for this coverage, and include the field of the species in the other cells. In three PBEsol tests outside metals, a quarter of the coverage moved a line by 0.14 to 0.37 eV, or 14 to 27% of the species' change to the vacuum level. A line also depends on its structure: bonds 0.02 Å shorter moved one molecule's Hf 4f by 0.22 eV.", "substrate": {"about": "Its own lines are of a hole in a supercell of 64 atoms of the bulk crystal, at the slab's calculated lattice. The scales' crystals have lattices of their own, so even a pure metal's line can differ a little from the one that sets its scale.", "binding_energy_eV": {"Rh 3d5/2": {"r²SCAN": 307.22, "RPBE": 307.22, "PBEsol": 307.22}}, "clean_face's_work_function_eV": {"r²SCAN": 5.14, "RPBE": 4.97, "PBEsol": 5.29}, "work_function_with_the_species_in_r²SCAN_eV": 5.93}, "lines": [{"line": "F 1s", "atom": "F1", "which_is": "F, bonded to 3 Rh of the surface", "atoms_like_it_with_itself": 2, "bond_lengths_ang": {"surface Rh": [2.18, 2.2, 2.27]}, "height_over_the_clean_face's_outermost_heavy_atom_ang": 1.6, "binding_energy_eV": {"r²SCAN": 682.63, "RPBE": 682.67, "PBEsol": 682.79}, "shifts": [{"from": "free NF3's F bonded to N", "eV": {"r²SCAN": -7.03, "RPBE": -6.95, "PBEsol": -6.69}, "initial-state_part_in_r²SCAN_eV": -2.68, "final-state_part_in_r²SCAN_eV": -4.35}], "in_r²SCAN": {"bader_charge_without_and_with_the_hole_e": [-0.62, -0.04], "species'_gain_of_bader_electrons_with_the_hole": 0.47, "range_of_the_like_atoms'_initial-state_shifts_from_this_one_eV": [0.0, 0.11], "correction_for_the_hole's_images_already_included_eV": -0.01}}, {"line": "N 1s", "atom": "N2", "which_is": "N, bonded to 3 Rh of the surface", "atoms_like_it_with_itself": 1, "bond_lengths_ang": {"surface Rh": [1.87, 1.88, 1.89]}, "height_over_the_clean_face's_outermost_heavy_atom_ang": 1.1, "binding_energy_eV": {"r²SCAN": 397.33, "RPBE": 397.43, "PBEsol": 397.64}, "shifts": [{"from": "free NF3's N bonded to 3 F", "eV": {"r²SCAN": -11.74, "RPBE": -11.48, "PBEsol": -11.2}, "initial-state_part_in_r²SCAN_eV": -5.83, "final-state_part_in_r²SCAN_eV": -5.91}], "in_r²SCAN": {"bader_charge_without_and_with_the_hole_e": [-0.65, -0.77], "species'_gain_of_bader_electrons_with_the_hole": 1.13, "correction_for_the_hole's_images_already_included_eV": 0.0}}, {"line": "F 1s", "atom": "F3", "which_is": "F, bonded to 2 Rh of the surface", "atoms_like_it_with_itself": 1, "bond_lengths_ang": {"surface Rh": [2.12, 2.13]}, "height_over_the_clean_face's_outermost_heavy_atom_ang": 1.7, "binding_energy_eV": {"r²SCAN": 682.43, "RPBE": 682.48, "PBEsol": 682.59}, "shifts": [{"from": "free NF3's F bonded to N", "eV": {"r²SCAN": -7.23, "RPBE": -7.14, "PBEsol": -6.89}, "initial-state_part_in_r²SCAN_eV": -2.95, "final-state_part_in_r²SCAN_eV": -4.28}], "in_r²SCAN": {"bader_charge_without_and_with_the_hole_e": [-0.61, -0.03], "species'_gain_of_bader_electrons_with_the_hole": 0.47, "correction_for_the_hole's_images_already_included_eV": -0.01}}, {"line": "Rh 3d5/2", "atom": "Rh4", "which_is": "surface Rh bonded to 9 Rh, and to F of the species", "atoms_like_it_with_itself": 8, "bond_lengths_ang": {"Rh": "2.59 to 2.74", "species F": [2.23]}, "height_over_the_clean_face's_outermost_heavy_atom_ang": 0.0, "binding_energy_eV": {"r²SCAN": 306.86, "RPBE": 306.85, "PBEsol": 306.86}, "shifts": [{"from": "the substrate's own line", "eV": {"r²SCAN": -0.36, "RPBE": -0.37, "PBEsol": -0.36}, "initial-state_part_in_r²SCAN_eV": -0.42, "final-state_part_in_r²SCAN_eV": 0.06}], "in_r²SCAN": {"bader_charge_without_and_with_the_hole_e": [0.14, 0.01], "range_of_the_like_atoms'_initial-state_shifts_from_this_one_eV": [-0.1, 0.07], "correction_for_the_hole's_images_already_included_eV": 0.0}}, {"line": "Rh 3d5/2", "atom": "Rh5", "which_is": "surface Rh bonded to 9 Rh, and to N of the species", "atoms_like_it_with_itself": 3, "bond_lengths_ang": {"Rh": "2.61 to 2.79", "species N": [1.87]}, "height_over_the_clean_face's_outermost_heavy_atom_ang": 0.1, "binding_energy_eV": {"r²SCAN": 307.28, "RPBE": 307.25, "PBEsol": 307.23}, "shifts": [{"from": "the substrate's own line", "eV": {"r²SCAN": 0.06, "RPBE": 0.03, "PBEsol": 0.01}, "initial-state_part_in_r²SCAN_eV": -0.11, "final-state_part_in_r²SCAN_eV": 0.17}], "in_r²SCAN": {"bader_charge_without_and_with_the_hole_e": [0.22, 0.07], "range_of_the_like_atoms'_initial-state_shifts_from_this_one_eV": [-0.06, 0.04], "correction_for_the_hole's_images_already_included_eV": 0.0}}], "agreement_of_the_functionals": {"shifts_whose_sign_they_agree_on": 4, "shifts_whose_sign_they_disagree_on": 0, "other_shifts_within_0.1_eV_of_zero_in_one_or_more": 1, "their_mean_span": "0.26 eV, or 5% of the shifts' mean size"}, "clean_face's_top_atoms'_binding_energies_in_r²SCAN_eV": ["Rh bonded to 9 Rh, 0.0 Å deep: 306.79", "Rh bonded to 12 Rh, 2.2 Å deep: 307.41"], "structure": {"about": "In Å, with z along the outward normal. The atoms with lines are numbered, and the rest of the species and the slab's nearest atoms follow.", "cell_ang": [[10.714, 0.0, 0.0], [-5.357, 9.279, 0.0], [0.0, 0.0, 19.0]], "atoms": ["F1 0.00 0.00 0.00", "N2 -2.73 6.20 -0.52", "F3 -1.38 2.80 0.08", "Rh4 2.62 3.13 -1.56", "Rh5 -2.69 7.80 -1.51", "F 4.01 2.35 0.00", "Rh -4.11 5.39 -1.50", "Rh -1.32 5.43 -1.52", "Rh -2.71 3.07 -1.55", "Rh -0.04 3.15 -1.53", "Rh 1.31 0.78 -1.56", "Rh 5.34 3.11 -1.56", "Rh -0.09 -1.53 -1.58", "Rh 4.00 0.76 -1.56", "Rh -1.41 0.76 -1.60", "Rh 1.30 3.85 -3.67", "Rh 2.62 1.54 -3.70", "Rh -1.37 8.53 -3.69", "Rh 1.31 5.44 -1.58", "Rh 3.97 5.45 -1.58", "Rh 3.99 3.88 -3.75", "Rh -4.04 8.51 -3.74", "Rh 0.02 7.76 -1.59", "Rh -2.71 6.20 -3.77", "Rh 1.30 10.04 -1.60", "Rh 2.61 7.72 -1.59"]}, "run_times": ["the ground state of a slab in VASP, in PBEsol and then RPBE and then r²SCAN (68 atoms): 2,436 s on 16 vCPUs (Intel Xeon).", "a core hole of a slab in VASP, in PBEsol and then RPBE and then r²SCAN, 5 runs (68 atoms): 2,044 to 2,640 s each on 16 vCPUs (AMD EPYC)."]}